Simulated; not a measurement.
{"material": "A free film of tetragonal (P4₂/nmc) ZrO2 with (100) faces, 8 layers of cations thick, at its crystal's own lattice, with 3 × (O replaced by NH) on each face of the cell", "series": ["A free film of tetragonal (P4₂/nmc) ZrO2 with (100) faces, 8 layers of cations thick, at its crystal's own lattice, with both faces ended alike. What changes is the ending.", "A free film of a compound in the phase tetragonal (P4₂/nmc) with (100) faces, 8 layers of cations thick, at its crystal's own lattice, with 3 × (O replaced by NH) on each face of the cell. What changes is the compound.", "A free film of ZrO2 with faces that come from the fluorite cube's {110}, 8 layers of cations thick, at its crystal's own lattice, with 3 × (O replaced by NH) on each face of the cell. What changes is the phase and its face.", "A free film of tetragonal (P4₂/nmc) ZrO2 with (100) faces, 8 layers of cations thick, at its crystal's own lattice, with n × (O replaced by NH) on each face of the cell. What changes is the number n."], "method": "Plane-wave PAW DFT in VASP 6.6.1, with static nuclei and a 600 eV cutoff, on a neutral periodic film of Zr16O26N6H6 with 14 Å of vacuum and a dipole correction. It was cut from the crystal's r²SCAN+rVV10 structure (indexed on a cell of 3.595, 3.595 and 5.204 Å at 90.0°, 90.0° and 90.0°), with a face of 5.204 × 7.189 Å at 90.0°. Energies are on a 2×1 k-mesh that is shifted off Γ. Levels are on a 2×2 one with Γ, which can miss a band's edge, and so are HSE06's energies, as differences from r²SCAN+rVV10's. One-shot HSE06 is HSE06's energy and levels on r²SCAN+rVV10's orbitals, without self-consistency. There is no vibrational energy, substrate or electrode. The learned potential PET-MAD, with an electrostatic term of ours, relaxed 1074 arrangements of a face on 2 cuts of the crystal, with the inside held, and then 77 whole films. It also relaxed 5 starts made from the forms that like films take at another thickness or strain, in a smaller cell or in a like compound. With steps from PET-MAD, r²SCAN+rVV10 relaxed 8 structures, and this is the lowest that keeps the phase. The others ended +0.08, +0.11, -0.16, +0.21, +0.23, -0.37 and -0.37 eV from it. No larger cell was searched, and no other phase unless this film or a like one fell into it. Every atom was free, with no symmetry. The other functionals' values are single points on that structure and on its crystal's. By our own marks, a film keeps its phase if at most a twentieth of its middle layers' bonds break, as few are new, and as vectors they lie within 0.3 Å of the crystal's on average, and keep 40% of the differences between their lengths. A bond that moves by over 1.2 Å counts as broken.", "known_errors": ["We have no measured energy for this sort of ending.", "The crystals' ionisation energies in HSE06, one-shot or self-consistent, against 9 from photoemission on oxides and GaN: 7% off on average (our mark is 10%), and 3 are too large in size; the changes between them are 71% off (mark 50%), and 24 of 27 go the right way. This missed our marks.", "A search with twice the effort, from another seed, found a lower form, by over 0.02 J/m², in 3 of 34 films with an ending or moved ions that keep their phase. The largest gain was 0.09 J/m², or 8% of their mean surface energy.", "The records give the forms so found, but a film with no such start may have missed as much.", "With hydrogen on the faces, the levels depend on which of several nearly tied arrangements is lowest. In 33 of our first 94 watered films with several forms, those within 0.1 eV of each other differed by over 0.5 eV in the vacuum's step, and by up to 1.9 eV, or 30% of an ionisation energy.", "In PBEsol, Quantum ESPRESSO's energies for each area differ from VASP's by 1.1% on average, in 82 of our bare films.", "On average over the 319 of our bare ZrO2 films that had both, one-shot HSE06 differs from self-consistent HSE06 by 0.2% in the energy for each area, +0.05 eV (+0.6%) in the ionisation energy and +0.12 eV (+2.4%) in the gap."], "doubts": ["Some of these results are doubtful; see the notes after them."], "thickness_at_the_crystal's_density_nm": 1.44, "r²SCAN+rVV10_phase": "Of the 96 bonds that its middle has as cut, it has broken 2, and it has made 0 new. As vectors they lie 0.27 Å from the crystal's, and have 66% of the differences between their lengths. The coordination there is 7.0. So it keeps its phase. It is only metastable, as another film that was found lies 0.37 eV a cell (23 meV per cation) lower in r²SCAN+rVV10, at the same lattice. Of the 96 bonds that that one's middle has as cut, it has broken 6, and it has made 0 new. As vectors they lie 0.47 Å from the crystal's, and have 20% of the differences between their lengths. The coordination there is 6.5. So it has left its phase, as it was cut. Of the compound's crystals that we calculated, each turned and strained to fit, the nearest to its middle is tetragonal (P4₂/nmc), with the atoms a root-mean-square 0.28 Å off, and the next is cubic P-43m (the rhombohedral R3m phase before any strain), at 0.31 Å. That is no close fit.", "energies": {"about": "The film's energy over that of its crystal and the gases, for the area of its two faces, so it's their mean. The cell takes up 6 NH3 and gives off 6 H2O, as free molecules at 0 K.", "surface_energy_J_per_m2": {"r²SCAN+rVV10": 3.018, "r²SCAN": 2.816, "PBEsol": 2.573, "LDA": 2.838, "one-shot HSE06": 2.601, "HSE06": 2.602, "spread_as_percent_of_the_main_value": 15}, "the_compound's_usual_phase": "monoclinic (P2₁/c)", "the_film's_energy_over_that_phase's_crystal_and_the_gases_meV_per_cation": {"r²SCAN+rVV10": 941.7, "r²SCAN": 901.6, "PBEsol": 829.7, "LDA": 883.1, "one-shot HSE06": 855.8, "HSE06": 854.9}, "its_own_crystal's_part_of_that_meV_per_cation": {"r²SCAN+rVV10": 60.9, "r²SCAN": 79.8, "PBEsol": 78.7, "LDA": 54.7, "one-shot HSE06": 96.6, "HSE06": 95.3}, "coverage": "8.02 × (O replaced by NH) per nm²", "energy_of_the_change_from_the_bare_film_eV": {"for": "each (O replaced by NH)", "r²SCAN+rVV10": 1.117, "r²SCAN": 1.171, "PBEsol": 1.074, "LDA": 1.072, "one-shot HSE06": 1.118, "HSE06": 1.12, "methods_agree_on_the_sign": "yes"}}, "r²SCAN+rVV10_stress": {"about": "The film's stress beyond its crystal's, as the mean of its two faces. It's positive where a face would shrink, and x is along the cell's first axis.", "surface_stress_N_per_m": {"xx": 1.03, "yy": 6.48, "xy": -0.1}}, "levels_eV": {"the_top's_vacuum_over_the_bottom's": {"r²SCAN+rVV10": -0.09, "r²SCAN": -0.09, "PBEsol": -0.09, "LDA": -0.09, "HSE06": -0.08}, "about_the_edges": "Against the vacuum beside each face. The film's own edges are its last filled and first empty levels, wherever in the film they lie. The crystal's edges are those of the bulk, placed by the mean potential at the middle layers' cations, so they leave out surface states and confinement.", "the_film's_own_edges": {"r²SCAN+rVV10": {"top": {"ionisation_energy": 4.76, "electron_affinity": 1.13}, "bottom": {"ionisation_energy": 4.85, "electron_affinity": 1.22}, "gap": 3.63}, "one-shot HSE06": {"top": {"ionisation_energy": 5.36, "electron_affinity": 0.72}, "bottom": {"ionisation_energy": 5.45, "electron_affinity": 0.8}, "gap": 4.65}, "HSE06": {"top": {"ionisation_energy": 5.28, "electron_affinity": 0.84}, "bottom": {"ionisation_energy": 5.36, "electron_affinity": 0.92}, "gap": 4.44}}, "the_crystal's_edges": {"r²SCAN+rVV10": {"top": {"ionisation_energy": 5.61, "electron_affinity": 1.03}, "bottom": {"ionisation_energy": 5.7, "electron_affinity": 1.12}, "gap": 4.58}, "one-shot HSE06": {"top": {"ionisation_energy": 6.33, "electron_affinity": 0.55}, "bottom": {"ionisation_energy": 6.42, "electron_affinity": 0.63}, "gap": 5.79}, "HSE06": {"top": {"ionisation_energy": 6.22, "electron_affinity": 0.53}, "bottom": {"ionisation_energy": 6.3, "electron_affinity": 0.6}, "gap": 5.69}}}, "r²SCAN+rVV10_structure": {"about": "Coordinations are Hoppe's effective ones, with their weighted bond lengths. An anion's charge is Bader's, with its hydrogens'. A face's anions are those down to 1.2 Å under its outer layer of cations.", "space_group_within_0.05_A": "P1", "its_cut_leaves_two_like_faces": true, "the_crystal": {"coordination": 6.7, "bond_A": 2.156, "bader_charge_e": 2.69, "anions": ["8 O on 4 cations at 2.23 Å, -1.34 e"]}, "layers_of_cations_from_the_top": {"coordination": [5.5, 6.6, 7.2, 6.8, 7.0, 7.0, 6.3, 5.6], "bond_A": [2.156, 2.17, 2.195, 2.167, 2.175, 2.188, 2.16, 2.156], "bader_charge_e": [2.53, 2.61, 2.67, 2.69, 2.69, 2.67, 2.6, 2.53]}, "spacings_between_them_A": [1.527, 1.895, 1.815, 1.768, 1.826, 1.862, 1.562], "their_changes_from_the_crystal's_percent": [-15.0, 5.4, 1.0, -1.6, 1.6, 3.6, -13.1], "each_face's_anions_and_any_foreign_ones_inside": {"top": ["1 NH on 3 cations at 2.26 Å, -1.22 e", "1 NH2 on 2 cations at 2.38 Å, -0.67 e", "2 O on 3 cations at 2.15 Å, -1.34 e"], "bottom": ["1 NH on 3 cations at 2.26 Å, -1.22 e", "1 NH2 on 2 cations at 2.39 Å, -0.68 e", "2 O on 3 cations at 2.15 Å, -1.35 e"], "inside": ["2 N on 4 cations at 2.16 Å, -1.67 e"]}, "cell_A": [[5.204, 0.0, 0.0], [0.0, 7.189, 0.0], [0.0, 0.0, 30.5]], "fractional_positions": {"H": "0.9422 0.4932 0.7701; 0.4543 0.0017 0.7420; 0.6809 0.4931 0.7406; 0.8324 0.7631 0.2602; 0.0506 0.2475 0.2572; 0.5745 0.7586 0.2299", "N": "0.8769 0.4950 0.7385; 0.3136 0.0021 0.7188; 0.7922 0.7180 0.6529; 0.2170 0.4769 0.3544; 0.2013 0.2505 0.2786; 0.6361 0.7621 0.2617", "O": "0.8384 0.0028 0.7075; 0.3144 0.4956 0.7021; 0.7980 0.2787 0.6524; 0.2928 0.7768 0.6449; 0.2968 0.2169 0.6447; 0.2101 0.4968 0.5944; 0.6999 0.0041 0.5936; 0.7192 0.4964 0.5834; 0.1819 0.9989 0.5775; 0.2912 0.7331 0.5310; 0.7902 0.2295 0.5295; 0.7848 0.7664 0.5293; 0.2838 0.2633 0.5278; 0.2138 0.9899 0.4739; 0.7177 0.4834 0.4711; 0.7140 0.0114 0.4684; 0.2116 0.5124 0.4664; 0.3199 0.2433 0.4219; 0.7896 0.7416 0.4149; 0.2957 0.7595 0.4072; 0.7985 0.2542 0.4051; 0.2050 0.0280 0.3535; 0.7023 0.9637 0.3476; 0.7154 0.5385 0.3456; 0.1916 0.7568 0.2955; 0.6724 0.2513 0.2952", "Zr": "0.0613 0.7490 0.7005; 0.0814 0.2448 0.7002; 0.5715 0.9909 0.6587; 0.5040 0.5037 0.6419; 0.9955 0.7505 0.5895; 0.9973 0.2444 0.5868; 0.4955 0.0002 0.5310; 0.5032 0.4967 0.5264; 0.9999 0.7535 0.4730; 0.0050 0.2488 0.4684; 0.5128 0.0038 0.4115; 0.4959 0.4981 0.4101; 0.0154 0.7437 0.3576; 0.9524 0.2588 0.3419; 0.4282 0.5008 0.2986; 0.4350 0.0065 0.2984"}}, "notes_on_the_results": {"doubts": ["No barrier towards the lower film was calculated, so this one may only rest on a shoulder on the way there.", "The bare film leaves this phase, so the energy of the change from it includes that, and is only rough. "]}, "run_times": ["a crystal's r²SCAN+rVV10 relaxation in VASP, with steps from PET-MAD, 10 runs (12 to 24 atoms): 274 to 1,537 s each on 16 vCPUs (AMD EPYC, Intel Xeon).", "a search of the faces with the learned potential PET-MAD, 6 runs (48 to 54 atoms): 190 to 466 s each on 16 vCPUs (AMD EPYC, Intel Xeon).", "a film's r²SCAN+rVV10 relaxation in VASP, with steps from PET-MAD, 18 runs (48 to 54 atoms): 285 to 2,186 s each on 16 vCPUs (AMD EPYC, Intel Xeon).", "relaxations with the learned potential PET-MAD, 6 runs (48 to 54 atoms): 45 to 116 s each on 8 vCPUs (AMD EPYC, Intel Xeon).", "a film's single points in VASP, in r²SCAN+rVV10, r²SCAN, PBEsol and the LDA, with Bader's charges by critic2, 2 runs (48 to 54 atoms): 654 to 729 s each on 16 vCPUs (AMD EPYC).", "a film's one-shot HSE06 single point in VASP, after one in r²SCAN+rVV10, 2 runs (48 to 54 atoms): 587 to 1,099 s each on 16 vCPUs (Intel Xeon).", "a film's HSE06 single point in VASP, after one in r²SCAN+rVV10, 2 runs (48 to 54 atoms): 3,158 to 5,508 s each on 32 vCPUs (AMD EPYC, Intel Xeon).", "a crystal's single points in VASP, in r²SCAN+rVV10, r²SCAN, PBEsol and the LDA, with Bader's charges by critic2 (12 atoms): 193 s on 8 vCPUs (AMD EPYC).", "a crystal's one-shot HSE06 single point in VASP, after one in r²SCAN+rVV10, 3 runs (12 atoms): 183 to 250 s each on 8 vCPUs (AMD EPYC).", "a crystal's HSE06 single point in VASP, after one in r²SCAN+rVV10, 3 runs (12 atoms): 925 to 1,148 s each on 32 vCPUs (AMD EPYC).", "a crystal's single points in VASP, in r²SCAN+rVV10, r²SCAN, PBEsol and the LDA, with Bader's charges by critic2, 2 runs (12 atoms): 155 to 179 s each on 16 vCPUs (AMD EPYC).", "a crystal's r²SCAN+rVV10 relaxation in VASP, with steps from PET-MAD, 2 runs (12 atoms): 330 to 446 s each on 8 vCPUs (Intel Xeon).", "a molecule's r²SCAN+rVV10 relaxation in VASP, and its single points in the other functionals, 2 runs (3 to 4 atoms): 344 to 457 s each on 16 vCPUs (AMD EPYC, Intel Xeon)."]}